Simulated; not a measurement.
{"formula": "Y8CuAg2", "space_group": "C2/m", "property": "magnetic ground state among collinear orders", "method": {"name": "r²SCAN", "program": "dft", "known_error": "On metals with no moment on V to Ni or in an f shell in our tests, it told rightly whether a magnet has a net moment or is an antiferromagnet in 4 of 7, gave moments to 7 of 18 that have no magnetic order, and made weak magnets' moments several times too large. Its competing phases and elements may have used any of our builds. Put on one zero, their energies agreed within 0.13 meV per atom in nine of ten, but about one magnetic run in fifty ended in another state."}, "notes": ["The moments are spins alone, and a site's is that within a sphere whose radius is about 0.4 of its atom's shortest bond.", "A label such as Y1 counts that element's sites, in the structure's order.", "The polarisation is averaged over about 0.1 eV."], "caution": "Some of these results are doubtful; see the notes after them.", "values": {"magnetic_order": "ferromagnetic", "kind_of_order_is_decided_in_this_method": true, "net_moment_μB_per_formula_unit": 0.66, "magnetisation_T": 0.025, "site_moments_μB": {"Y1": 0.11, "Y4": 0.04}, "spin_polarisation_at_fermi_level_percent": 4, "list_of_orders": [{"order": "parallel spins", "energy_meV_per_magnetic_atom": 0}, {"order": "no moments", "energy_meV_per_magnetic_atom": 6.6}]}, "structure": {"cell": {"a": 17.71, "b": 5.217, "c": 6.832, "beta": 106.61}, "sites": [["Y", "4i", 0.09, 0, 0.4439], ["Y", "4i", 0.163, 0, 0.9739], ["Y", "4i", 0.2999, 0, 0.6834], ["Y", "4i", 0.4703, 0, 0.2128], ["Cu", "2a", 0, 0, 0], ["Ag", "4i", 0.315, 0, 0.2754]], "relaxed_in": "r²SCAN", "starting_structure": "a calculated one from the Alexandria database"}, "ground_state": {"method": "r²SCAN", "program": "dft", "energy_above_hull_meV_per_atom": 44}, "notes_on_the_results": {"notes": ["By their coarse meshes of k-points, the list's energies can be several meV off.", "DFT often gives a metal weak moments that the real one lacks, so this one's may not be real.", "This is the lowest state found from ten collinear starts. The list's distances and energies, per magnetic atom, are from rougher runs with fewer k-points, on the structure relaxed from parallel spins. With the two compared states relaxed and with the full k-points, the best other state lies 5.2 meV per magnetic atom higher. The atoms that count as magnetic here are 1/4 of the Y."]}}